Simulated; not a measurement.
{"formula": "CuMgInTe3", "space_group": "Cm", "property": "point defect", "of": {"defect": "Zn on In's site"}, "method": {"name": "r²SCAN+rVV10 supercell at one k-point, searched from several starting structures in PBEsol, corrected for its size, and set against HSE06's band edges", "program": "VASP 6.6.1, with our DFT code for the band edges and the permittivity, and pydefect 0.10.1 for the correction", "known_error": "Twenty-four acceptors' levels were 0.26 eV from measured ones on average, and mostly too deep; formation energies were 0.5 eV off for Schottky and Frenkel pairs, nearly all in halides, and a like calculation of neutral oxygen vacancies was 0.8 eV off."}, "notes": ["Charges from +1 to −1 were calculated, in a supercell of 48 atoms whose images lie 10.9 Å apart. There, at one mean-value k-point, away from Γ, VASP relaxed eight defect structures with PBEsol, and then, with r²SCAN+rVV10, the best at each charge that the defect held. A relaxation stops, often at its first step in the second functional, once it is predicted to gain under 4 meV more in the first or 8 meV in the second, and that gain is counted. One that runs out of steps may have up to 50 meV left. The size correction (after Kumagai and Oba) uses a static permittivity of 10.5 to 11.0 by axis.", "The remaining notes are on the crystal's structure and ground state.", "r²SCAN+rVV10 puts Cu's and Ag's filled d levels too high, so such a compound's gap is typically 0.6 to 1.1 eV too narrow, and can close.", "With spin–orbit coupling a gap in r²SCAN+rVV10 is usually too narrow, so it needn't be nearer the real one than the gap without."], "caution": "Some of these results are doubtful; see the notes after them.", "structure": {"cell": {"a": 14.748, "b": 4.443, "c": 6.277, "beta": 115.18}, "sites": [["Cu", "2a", 0, 0, 0], ["Mg", "2a", 0.3384, 0, 0.3245], ["In", "2a", 0.6631, 0, 0.6373], ["Te", "2a", 0.1572, 0, 0.9131], ["Te", "2a", 0.4985, 0, 0.2042], ["Te", "2a", 0.8448, 0, 0.5957]], "relaxed_in": "r²SCAN+rVV10", "starting_structure": "a calculated one, made by putting other elements into a structure from the Materials Project or the Crystallography Open Database and relaxing it with the learned potential PET-OMat"}, "values": {"host_band_gap_eV": 1.42, "stable_charges": [0, -1], "transition_levels": [{"charges": "0/-1", "above_valence_band_eV": 0.23, "below_conduction_band_eV": 1.19}], "formation_energy_with_fermi_level_at_valence_band_top_eV": {"+1": 1.44, "0": 0.48, "-1": 0.71}, "formation_energy_with_fermi_level_in_mid_gap_eV": 0.0, "growth_for_these_energies": {"favours_the_defect": "most", "chemical_potentials_from_elements_at_0_K_eV": {"Zn": -0.98, "In": -1.09}, "in_equilibrium_with": ["the phases into which the crystal would decompose, in its place", "solid MgTe from the Materials Project", "solid CuInTe₂ from the Materials Project", "solid Cu₅Te₄ from our own calculations", "solid MgTe₂ from the Materials Project", "solid ZnTe from the Materials Project"]}, "unpaired_electrons": {"0": 1, "-1": 0}}, "ground_state": {"method": "r²SCAN+rVV10", "program": "our DFT code", "energy_above_hull_meV_per_atom": 27, "magnetic_order": "none"}, "notes_on_the_results": {"notes": ["Aligned by the mean electrostatic potential, HSE06's valence-band top lies 0.45 eV below r²SCAN+rVV10's, and its conduction-band bottom 0.12 eV above r²SCAN+rVV10's, whose gap is 0.86 eV with the supercell's settings. These values leave out spin–orbit coupling, which narrows the ground state's gap by 0.12 eV. Unless it is said below, a deep level stays put while those edges move, so its depth changes by that edge's shift.", "At a charge of −1, it has 4 Te at 2.60 to 2.69 Å, where In had 4 Te at 2.77 to 2.84 Å. At a charge of 0, with one unpaired electron, it has 4 Te at 2.61 to 2.70 Å, where In had 4 Te at 2.77 to 2.84 Å.", "These energies put the crystal 27 meV per atom above its competing phases of other formulas, which is within the functional's error, so it is taken as level with them, which narrows the chemical potentials' range or fixes them.", "The following capture's numbers are only for information, and aren't settled, since its level may in truth be shallow. At a charge of 0 the defect can capture an electron from the conduction-band bottom, which frees 1.19 eV. The atoms then move, by 0.9 amu^½ Å in mass-weighted distance, and give 0.04 eV to phonons, so the emission peaks at 1.15 eV. Of that relaxation, 0.03 eV is the correction for the cell's size, mostly for the ions' polarisation beyond it. The motion and its forces are only those within the cell. They relax too little within the cell for the phonons' energy to be told from noise, but by a classical estimate the band is 0.11 eV wide at half its height at 300 K. The two states' parabolas cross 7.9 eV up, which is the classical barrier to capture without light. Any error in HSE06's gap passes into these energies.", "These further numbers aren't settled. At a charge of 0 the search for a trapped hole found one that is bound by 0.05 eV, but only 17% of it lies on its leading atom. The distortion that traps the hole costs 0.07 eV, so that its light would peak at 1.30 eV.", "With the Fermi level less than 0.71 eV below the conduction-band bottom its energy is below zero, so it would form until it had pushed the Fermi level back.", "At a charge of +1, where it isn't stable, the last carriers may be the band's own, which only so small a cell holds near the defect. The level (0/−1) lies inside r²SCAN's own valence band, and would leave the gap if it moved with that edge to HSE06's. The depth of the level (0/−1) is nearly all the valence-band top's move to HSE06's and the size correction, so it may in truth be shallow. Only the nearest neighbours are listed, so longer bonds may be left out."]}, "run_times": {"this_property": ["Our DFT code, r²SCAN single point, 2 runs (6 atoms): 12 s (48 k-points) and 22 s (192 k-points) on 4 vCPUs (AMD EPYC).", "Our DFT code, r²SCAN single point with band energies, 2 runs (6 atoms, 135 k-points): 18 s (bands at 22 k-points) and 35 s (bands at 164 k-points) on 4 vCPUs (AMD EPYC).", "Our DFT code, HSE06 single point with band energies (6 atoms, 72 k-points, bands at 3 k-points): 80 s on 16 vCPUs (AMD EPYC).", "Our DFT code, r²SCAN single point with band energies (6 atoms, 135 k-points, bands at 4 k-points): 12 s on 4 vCPUs (Intel Xeon 6975P-C).", "Our DFT code, r²SCAN DFPT Γ-point phonons, permittivity and Born charges with their ground state (6 atoms, 135 k-points, further k-points of its own for the field's response): 4.6 min on 4 vCPUs (Intel Xeon 6975P-C).", "pydefect, finite-size charge corrections, 15 runs: 2 to 5 s each on 4 vCPUs, summing to 40 s.", "Its runs, timed or not, include those on the perfect crystal, and any on an element, but not those behind its hull of competing phases."]}}